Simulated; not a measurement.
{"formula": "BaLaNiNbO6", "space_group": "P1", "property": "refractive index and optical absorption", "method": {"name": "r²SCAN+U by independent particles, moved to HSE06's gap, without excitons, local fields, phonons or spin–orbit coupling", "program": "dft", "known_error": "We have no test on magnets, and in our tests on 54 other crystals with direct gaps over 1.2 eV, it missed the refractive index measured below the gap by 3% on average."}, "notes": ["In a magnet one shift for all transitions is crude, and those within an ion's own shell, which colour many such crystals, are missing. r²SCAN+U misplaces the f levels of La, so the transitions from or to them are unreliable.", "The onsets share the error of HSE06's gap. In our tests on 44 magnetic insulators of 3d metals, HSE06 missed the measured gap, mostly an edge of absorption, by 0.7 eV on average, and was usually too wide.", "The remaining notes are on the crystal's structure and ground state.", "In our tests on oxides of divalent Mn or Ni, the gap in r²SCAN with a U was mostly too narrow, by up to 1.8 eV.", "r²SCAN+U can choose the wrong magnetic order, or give one to a crystal that really has none."], "values": {"refractive_index_at_long_wavelengths": 2.17, "electronic_permittivity": 4.71, "refractive_index_at_589_nm": 2.23, "refractive_index_at_589_nm_by_polarisation": {"at 25° from b": 2.21, "at 8° from a": 2.22, "at 29° from c": 2.24}, "birefringence_at_long_wavelengths": 0.029, "birefringence_at_589_nm": 0.03, "abbe_number": 29, "onset_of_direct_absorption_at_1_per_μm_eV": 4.79, "onset_above_band_gap_eV": 0.11, "onset_of_direct_absorption_at_10_per_μm_eV": 4.94, "direct_absorption_at_589_nm_per_μm": 0, "efficiency_of_an_ideal_solar_cell_0.5_μm_thick_by_direct_absorption_percent": 0.0}, "structure": {"cell": {"a": 5.667, "b": 5.668, "c": 5.694, "alpha": 119.7, "beta": 119.65, "gamma": 90.23}, "sites": [["Ba", "1a", 0, 0, 0], ["La", "1a", 0.4906, 0.5101, 0.9978], ["Ni", "1a", 0.7501, 0.2487, 0.4991], ["Nb", "1a", 0.2512, 0.7495, 0.4993], ["O", "1a", 0.0402, 0.5143, 0.0107], ["O", "1a", 0.066, 0.0486, 0.5304], ["O", "1a", 0.4665, 0.4753, 0.5333], ["O", "1a", 0.4795, 0.9612, 0.9874], ["O", "1a", 0.5354, 0.9542, 0.503], ["O", "1a", 0.9249, 0.5177, 0.4293]], "relaxed_in": "r²SCAN+U (U = 2.4 eV on Ni)", "starting_structure": "a calculated one from the Alexandria database"}, "ground_state": {"method": "r²SCAN+U", "program": "dft", "energy_above_hull_meV_per_atom": 30, "magnetic_order": "antiferromagnetic"}, "notes_on_the_results": {"notes": ["Every transition is moved up by 1.05 eV, which makes the least direct gap 4.78 eV, as in HSE06. The band gap in HSE06 is 4.68 eV, and without phonons nothing is absorbed between the two.", "The transition across r²SCAN+U's least direct gap is weak: its Kane energy 2|p|²/m is 0.03 eV, as a mean over polarisations. The first transition at that point whose mean Kane energy is 1 eV or more lies 0.80 eV higher.", "The polarisations' onsets lie close together: their spread, from where one reaches 1 per μm to where all do, is 0.01 eV.", "Up to 12 eV, the mean ε₂, smoothed by 0.1 eV, has peaks of 7.6 at 6.3 eV and 5.4 at 10.9 eV."]}, "run_times": {"this_property": ["HSE06 single point with band energies (20 atoms, 24 k-points, bands at 8 k-points, spin-polarised): 2.0 min on 16 vCPUs (AMD EPYC).", "r²SCAN+U single point with independent-particle optics, 2 runs (20 atoms, 180 k-points, spin-polarised): 2.8 min (1 k-point for the optics, 88 empty bands) and 56 min (112 empty bands, k·p interpolation between the k-points) on 16 vCPUs (AMD EPYC).", "Together these used 16 vCPU-hours."]}}